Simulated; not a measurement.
{"formula": "ZnGeP2", "space_group": "I-42d", "property": "point defect", "of": {"defect": "interstitial H"}, "method": {"name": "HSE06 supercell at one k-point, with the atoms held where r²SCAN left them after a search in PBEsol, and corrected for its size", "program": "VASP 6.6.1, with our DFT code for the band gap and the permittivities, and pydefect 0.10.1 for the correction", "known_error": "This sort of defect wasn't checked systematically, but donors' levels deeper than 0.1 eV were 0.3 eV from measured ones on average, and anion vacancies' 0.5 eV."}, "notes": ["Charges from +1 to −1 were calculated, in a supercell of 48 atoms whose images lie 10.1 Å apart. There, at one mean-value k-point, away from Γ, VASP relaxed ten defect structures with PBEsol, and then, with r²SCAN, the best at each charge that the defect held. A relaxation stops, often at its first step in the second functional, once it is predicted to gain under 4 meV more in the first or 8 meV in the second, and that gain is counted. One that runs out of steps may have up to 50 meV left. The size correction (after Kumagai and Oba) uses a static permittivity of 12.1 to 12.4 by axis.", "Only its likeliest places were calculated, so a lower one may have been missed. Only the nearest neighbours are listed, so longer bonds may be left out.", "The remaining notes are on the crystal's structure and ground state.", "The gap in r²SCAN is typically 20 to 30% too narrow, by our tests."], "caution": "The crystal's structure or ground state is in some doubt; see the notes after the results.", "values": {"host_band_gap_eV": 1.89, "stable_charges": [1, -1], "transition_levels": [{"charges": "+1/-1", "above_valence_band_eV": 1.33, "below_conduction_band_eV": 0.56}]}, "structure": {"cell": {"a": 5.447, "c": 10.73}, "sites": [["Zn", "4a", 0, 0, 0], ["Ge", "4b", 0, 0, 0.5], ["P", "8d", 0.2542, 0.25, 0.125]], "relaxed_in": "r²SCAN", "starting_structure": "a measured one from the Crystallography Open Database"}, "ground_state": {"method": "r²SCAN", "program": "our DFT code", "energy_above_hull_meV_per_atom": 0, "magnetic_order": "none"}, "notes_on_the_results": {"notes": ["VASP then ran HSE06 on three of the defect's structures and on the perfect cell, with the atoms held. Those are the states that were stable in r²SCAN or might become so, and the hybrid hasn't tested any other charge. The valence-band top is the perfect cell's highest level, moved by r²SCAN's step from its k-point to the true top, and the gap of 1.9 eV is HSE06's by our DFT code.", "As the Fermi level rises through the gap, the defect's charge goes from +1 to −1. (+1/−1) lies 1.33 eV above the valence-band top and 0.56 eV below the conduction-band bottom. It takes more than one electron at once (negative U), and there the charge 0 lies 0.39 eV higher.", "Counting from the valence-band top, the study from r²SCAN's energies, in the same gap, has (+1/−1) at 1.25 eV.", "At a charge of +1, it has 1 P at 1.42 Å. At a charge of −1, it has 1 P at 1.43 Å.", "The remaining notes are on the crystal's structure and ground state.", "Learned potentials relaxed some other structures of this formula and put them higher, and DFT didn't calculate them, so one may still be lower."]}, "run_times": {"this_property": ["Our DFT code, r²SCAN single point (8 atoms, 75 k-points): 3 s on 4 vCPUs (AMD EPYC).", "Our DFT code, HSE06 single point with band energies (8 atoms, 5×5×5 k-mesh, bands at 3 k-points): 34 s on 16 vCPUs (AMD EPYC).", "Our DFT code, r²SCAN single point with band energies (8 atoms, 147 k-points, bands at 4 k-points): 4 s on 4 vCPUs (AMD EPYC).", "Our DFT code, r²SCAN DFPT Γ-point phonons, permittivity and Born charges with their ground state (8 atoms, 5×5×5 k-mesh, 6×6×6 k-mesh for the field's response in a reduced basis): 2.2 min on 16 vCPUs (Intel Xeon).", "pydefect, finite-size charge corrections, 12 runs: 2 to 3 s each on 4 vCPUs (Intel Xeon), summing to 25 s.", "Its runs, timed or not, include those on the perfect crystal, and the semilocal search for the defect's structures."]}}